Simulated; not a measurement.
{"formula": "CaFeCoC2", "space_group": "I-4m2", "property": "orbital make-up of the electronic states", "method": {"name": "r²SCAN, with Löwdin's projections of the states", "program": "our DFT code", "known_error": "In our tests on 61 crystals, our DFT code and VASP agreed within 0.05 eV on a centre and 1 point on a share nine times in ten, but another choice of orbitals often changes a share by 10 to 60% of itself, and typically moves a centre by 0.1 eV, or by 0.3 for an early metal's d and 0.7 for a metal's p."}, "notes": ["Our DFT code projects the states on free atoms' orbitals, made orthogonal by Löwdin's method, and our own script averages over energy, so counts and shares are approximate.", "A shell's centre is the mean energy of the middle 80% of its filled states, over all its element's atoms, and its marks are the means around their 10% and 90% points. Its count includes its share of the bonds, so a formally empty shell has one too.", "Energies are from the Fermi level, and states are counted down to −12 eV, or −17 for C 2p. A shell may have gaps between its marks, so its centre is a mean and needn't be a level. Weight in a distant band can pull a mark far out, and the centre too.", "Densities of states are of both spins, and are converged to about 5%, except beside narrow peaks and in dips. Those at the Fermi level are averaged over about 0.1 eV, so beside a steep edge they take in its tail.", "The rest of the states lies in shells that aren't named, such as most elements' outer s, or in no orbital, as between the atoms. Most metals' empty p shells aren't projected on, so their neighbours' counts and shares take in part of that weight.", "The empty d shell of Ca is projected on for the shares, and not for the counts.", "The d shell of Ca is wide enough to take in part of the neighbours' states, so its weight at the Fermi level can be too high.", "The remaining notes are on the crystal's structure and ground state.", "r²SCAN puts the magnetic metals Cr, Fe and Co too low in energy beside many of their compounds, so one that has been made can seem unstable, most of all where that element is among its competing phases."], "values": {"filled_shells": {"Fe 3d": {"electrons_per_atom": 6.8, "centre_eV": -2.57, "lower_mark_eV": -5.6, "upper_mark_eV": -0.6}, "Co 3d": {"electrons_per_atom": 7.8, "centre_eV": -2.74, "lower_mark_eV": -5.5, "upper_mark_eV": -0.8}, "C 2p": {"electrons_per_atom": 3.5, "centre_eV": -4.7, "lower_mark_eV": -6.3, "upper_mark_eV": -2.5}}, "states_at_the_fermi_level_per_eV_per_atom": 0.4, "mean_states_per_eV_per_atom_in_ranges_from_the_fermi_level": {"−1.5 to 0 eV": 0.78, "−0.3 to 0 eV": 0.42, "0 to 0.3 eV": 0.36, "0 to 1.5 eV": 0.49}, "shares_at_the_fermi_level_percent": {"Fe 3d": 39, "C 2p": 23, "Co 3d": 21, "Ca 3d": 10, "the rest": 7}, "states_at_the_fermi_level_per_eV_per_atom_of_its_element": {"Ca 3d": 0.21, "Fe 3d": 0.78, "Co 3d": 0.42, "C 2p": 0.23}}, "structure": {"cell": {"a": 3.397, "c": 9.965}, "sites": [["Ca", "2a", 0, 0, 0], ["Fe", "2c", 0, 0.5, 0.25], ["Co", "2d", 0, 0.5, 0.75], ["C", "4e", 0, 0, 0.3359]], "relaxed_in": "r²SCAN", "starting_structure": "a calculated one from the Alexandria database"}, "ground_state": {"method": "r²SCAN", "program": "our DFT code", "energy_above_hull_meV_per_atom": 213, "magnetic_order": "none"}, "notes_on_the_results": {"notes": ["Within 1.5 eV of the Fermi level the density of states, per eV and atom and averaged over about 0.1 eV, is highest (1.30) at −0.95 eV. It stays above half of that from −1.93 to −0.68 eV, which reaches beyond those 1.5 eV. Within 1.5 eV of the Fermi level it is lowest (0.25) at +0.60 eV."]}, "run_times": {"this_property": ["Our DFT code, r²SCAN single point with density of states, 2 runs (5 atoms, 11×11×11 k-mesh, 20×20×20 k-mesh for the density of states): 35 to 37 s each on 4 vCPUs (AMD EPYC).", "Of these, the runs added for the analysis of the shells (methods run: r²SCAN) used 2.3 vCPU-minutes.", "Of these, the runs added for the analysis of the Fermi level (methods run: r²SCAN) used 2.5 vCPU-minutes.", "A calculation may also rest on runs that weren't added for it."]}}